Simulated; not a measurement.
{"formula": "K3Ag3Bi2", "space_group": "R-3m", "property": "spin–orbit splittings at the band edges", "method": {"name": "r²SCAN with spin–orbit coupling", "program": "dft", "known_error": "In our tests on 11 semiconductors with no atom heavier than tellurium, r²SCAN's split-off energies were typically 5% under the measured ones (in Carrier and Wei, arXiv:cond-mat/0403409), while its gaps are usually too narrow, and its spin splittings have had only one test against measurement (Sakano et al., arXiv:1205.3005)."}, "notes": ["The bands, and so the gap, were made self-consistent with spin–orbit coupling, with no atom moved.", "The crystal has an inversion, which with time reversal keeps every level twofold, so no band's spins are split.", "Coordinates of k are in the reciprocal axes of the conventional cell.", "The remaining notes are on the crystal's structure and ground state.", "The gap in r²SCAN+rVV10 is typically 20 to 30% too narrow, by our tests.", "With spin–orbit coupling a gap in r²SCAN+rVV10 is usually too narrow, so it needn't be nearer the real one than the gap without."], "structure": {"cell": {"a": 6.121, "c": 22.935}, "sites": [["K", "3a", 0, 0, 0], ["K", "6c", 0, 0, 0.4163], ["Ag", "9d", 0.5, 0, 0.5], ["Bi", "6c", 0, 0, 0.2616]], "relaxed_in": "r²SCAN+rVV10", "starting_structure": "a calculated one, made by putting other elements into a structure from the Materials Project or the Crystallography Open Database and relaxing it with the learned potential PET-OMat"}, "values": {"r²SCAN_gap_without_the_coupling_eV": 1.26, "r²SCAN_gap_with_the_coupling_eV": 0.93, "valence_top_at": "zone-boundary point k = (0, 0, 1.5)", "conduction_bottom_at": "zone-boundary point k = (0, 0, 1.5)", "valence_spin_splitting_meV": 0, "valence_spin_splitting_coefficient_α_eV_Å": 0, "conduction_spin_splitting_meV": 0, "conduction_spin_splitting_coefficient_α_eV_Å": 0}, "ground_state": {"method": "r²SCAN+rVV10", "program": "dft", "energy_above_hull_meV_per_atom": 6, "magnetic_order": "none"}, "notes_on_the_results": {"notes": ["Without the coupling, neither edge is a threefold level that lies clear of the other bands, so no split-off energy is given."]}, "run_times": {"this_property": ["r²SCAN single point, 2 runs (8 atoms): 5 s (49 k-points) and 15 s (196 k-points) on 4 vCPUs (Intel Xeon).", "r²SCAN single point with band energies, 3 runs (8 atoms, 49 k-points): from 9 s (bands at 15 k-points) to 18 s (bands at 48 k-points) on 4 vCPUs (Intel Xeon), summing to 41 s.", "r²SCAN+SOC single point with band energies (8 atoms, 49 k-points, with a search for the band edges over many further k-points): 9 s on 16 vCPUs (AMD EPYC).", "Together these used 6.5 vCPU-minutes."]}}